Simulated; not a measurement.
{"formula": "Y3Zn3Al", "space_group": "C2/m", "property": "plasma frequency and Fermi velocity", "method": {"name": "r²SCAN", "program": "The DFT code and BoltzTraP2 26.3.1", "known_error": "In our tests on 28 metals, its plasma frequencies missed the measured ones by 13% in the median and were mostly too high, most of all in the magnets Fe and FeSn, at 1.7 and 2.6 times the measured."}, "notes": ["BoltzTraP2 interpolated the bands from 1564 irreducible k-points. The sums over the Fermi surface are at 300 K, without spin–orbit coupling. The plasma frequency is Drude's, unscreened. All electrons are taken to have one mean free path λ, which isn't calculated. Correlations that make electrons heavier are left out."], "structure": {"cell": {"a": 10.649, "b": 4.318, "c": 14.414, "beta": 109.42}, "sites": [["Y", "4i", 0.0355, 0, 0.3844], ["Y", "4i", 0.1068, 0, 0.9206], ["Y", "4i", 0.2506, 0, 0.2264], ["Zn", "4i", 0.371, 0, 0.4588], ["Zn", "4i", 0.3934, 0, 0.9248], ["Zn", "4i", 0.4578, 0, 0.7656], ["Al", "4i", 0.2526, 0, 0.6037]], "relaxed_in": "r²SCAN", "starting_structure": "a calculated one from the Alexandria database"}, "values": {"plasma_frequency_eV": 2.6, "rms_fermi_velocity_1e5_m_per_s": 2.67, "resistivity_times_mean_free_path_1e-16_ohm_m2": 21.2, "lowest_plasma_frequency_eV": 2.11, "highest_plasma_frequency_eV": 3.07, "resistivity_times_mean_free_path_along_best_axis_1e-16_ohm_m2": 16.4, "resistivity_times_mean_free_path_along_worst_axis_1e-16_ohm_m2": 28.6}, "ground_state": {"method": "r²SCAN", "program": "dft", "energy_above_hull_meV_per_atom": 37, "magnetic_order": "none"}, "notes_on_the_results": {"notes": ["The plasma frequency is 3.07 eV along b, 2.52 at 2° from a and 2.11 at 2° from the normal to the ab plane, with a root mean square of 2.60. On their own k-mesh, these sums have 0.81 states per eV and atom at the Fermi level.", "The resistivity times λ is 16.4 × 10⁻¹⁶ Ω m² along b, 21.9 at 6° from a and 28.6 at 6° from the normal to the ab plane, with a harmonic mean of 21.2."]}, "run_times": {"this_property": ["r²SCAN single point with band energies, 7 runs (14 atoms, 144 k-points): from 14 s (bands at 82 k-points) to 1.7 min (bands at 1,564 k-points) on 16 vCPUs (AMD EPYC), summing to 4.6 min.", "BoltzTraP2, band interpolation and Boltzmann transport, 4 runs (14 atoms, 11 bands): from 3 s (82 irreducible k-points) to 12 s (1,564 irreducible k-points) on 4 vCPUs (AMD EPYC), summing to 22 s.", "Together these used 75 vCPU-minutes."]}}